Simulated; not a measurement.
{"formula": "Sr9Cu2Zn4O14", "space_group": "C2/m", "property": "point defect", "of": {"defect": "Cu vacancy"}, "method": {"name": "DD-RSH-CAM supercell at one k-point, with the atoms held where r²SCAN left them after a search in PBEsol, and corrected for its size", "program": "VASP 6.6.1, with our DFT code for the band gap and the permittivities, and pydefect 0.10.1 for the correction"}, "notes": ["Charges from +1 to −1 were calculated, in a supercell of 87 atoms whose images lie 10.8 Å apart. There, at one mean-value k-point, away from Γ, VASP relaxed eight defect structures with PBEsol, and then, with r²SCAN, the best at each charge that the defect held. A relaxation stops, often at its first step in the second functional, once it is predicted to gain under 4 meV more in the first or 8 meV in the second, and that gain is counted. One that runs out of steps may have up to 50 meV left. The size correction (after Kumagai and Oba) uses a static permittivity of 12.0 to 13.2 by axis.", "Only the nearest neighbours are listed, so longer bonds may be left out.", "The remaining notes are on the crystal's structure and ground state.", "r²SCAN binds monovalent Cu in oxides too weakly against divalent Cu and the metal, by about 0.1 eV for each Cu atom in our test against measurement. So it makes Cu₂O unstable against CuO and Cu, though the real one is stable.", "r²SCAN puts Cu's and Ag's filled d levels too high, so such a compound's gap is typically 0.8 to 1.5 eV too narrow, and can close."], "caution": "Some of these results are doubtful; see the notes after them.", "structure": {"cell": {"a": 22.109, "b": 3.614, "c": 11.298, "beta": 98.62}, "sites": [["Sr", "2a", 0, 0, 0], ["Sr", "4i", 0.0096, 0, 0.3087], ["Sr", "4i", 0.1866, 0, 0.3977], ["Sr", "4i", 0.1862, 0, 0.7251], ["Sr", "4i", 0.1934, 0, 0.0703], ["Cu", "4i", 0.3933, 0, 0.1238], ["Zn", "4i", 0.3899, 0, 0.7972], ["Zn", "4i", 0.3975, 0, 0.4616], ["O", "4i", 0.0811, 0, 0.5906], ["O", "4i", 0.0936, 0, 0.1437], ["O", "4i", 0.2974, 0, 0.7689], ["O", "4i", 0.3033, 0, 0.4297], ["O", "4i", 0.3095, 0, 0.0986], ["O", "4i", 0.4114, 0, 0.6355], ["O", "4i", 0.4748, 0, 0.1497]], "relaxed_in": "r²SCAN", "starting_structure": "a measured one from the Crystallography Open Database"}, "values": {"host_band_gap_eV": 4.79, "stable_charges": [1, 0, -1], "transition_levels": [{"charges": "+1/0", "above_valence_band_eV": 1.52, "below_conduction_band_eV": 3.27}, {"charges": "0/-1", "above_valence_band_eV": 2.06, "below_conduction_band_eV": 2.73}]}, "ground_state": {"method": "r²SCAN", "program": "our DFT code", "energy_above_hull_meV_per_atom": 2, "magnetic_order": "none"}, "notes_on_the_results": {"notes": ["VASP then ran DD-RSH-CAM on four of the defect's structures and on the perfect cell, with the atoms held. Those are the states that were stable in r²SCAN or might become so, and the hybrid hasn't tested any other charge. The valence-band top is the perfect cell's highest level, moved by r²SCAN's step from its k-point to the true top, and the gap of 4.8 eV is DD-RSH-CAM's by our DFT code. DD-RSH-CAM's share of exact exchange falls from 100% at short range to 26% at long range, which is the inverse of the crystal's electronic permittivity, and is half way between at 0.4 Å. In our tests DD-RSH-CAM gives Cu₂O its measured gap, but makes those of CuCl, CuBr and CuI 0.5 to 0.8 eV too wide.", "As the Fermi level rises through the gap, the defect's charge goes from +1 to 0, then −1. (+1/0) lies 1.52 eV above the valence-band top and 3.27 eV below the conduction-band bottom. (0/−1) lies 2.06 eV above the valence-band top and 2.73 eV below the conduction-band bottom.", "Counting from the valence-band top, the study from r²SCAN's energies, in HSE06's gap of 3.6 eV, has (+1/0) at 0.80 eV; (0/−1) at 0.91 eV. That puts (+1/0) 2.83 eV and (0/−1) 2.72 eV below HSE06's conduction-band bottom. That study's energy at a charge of 0 isn't plain r²SCAN's, whose self-interaction tends to spread a carrier. The trapped hole's energy is taken from its orbital, as calculated in the same structure without that carrier.", "At a charge of −1, its 2 nearest O (at first 1.78 to 1.83 Å away) move by 0.1 to 0.5 Å outwards. At a charge of 0, with one unpaired electron and 84% of the atoms' spin on one O, its 2 nearest O (at first 1.78 to 1.83 Å away) move by 0.1 to 0.4 Å outwards. At a charge of +1, one O atom nearby moves 2.5 Å, into the empty site, and then has 1 O at 1.49 Å.", "At a charge of +1, DD-RSH-CAM leaves a force of 1.2 eV/Å, net of any in the perfect cell, on an atom, so that state might gain up to some tenths of an eV by relaxing. With self-interaction taken out, the study in r²SCAN traps a hole 0.91 eV from the valence-band top, at a charge of 0. Methods can differ by half an eV or more on such a carrier, even on one structure."], "on_the_method": {"known_error": "This sort of defect wasn't checked systematically, but donors' levels deeper than 0.1 eV were 0.4 eV from measured ones on average, and anion vacancies' 0.2 eV."}}, "run_times": {"this_property": ["Our DFT code, r²SCAN DFPT permittivity and Born charges with their ground state (29 atoms, 40 k-points, further k-points of its own for the field's response): 59 s on 16 vCPUs (AMD EPYC).", "Our DFT code, RPA@r²SCAN dielectric matrix at one q-point with its ground state (29 atoms, 3 k-points, 1,862 empty bands, 150 eV screening cutoff): 78 s on 16 vCPUs (AMD EPYC).", "Our DFT code, DD-RSH-CAM single point (29 atoms, 40 k-points): 3.6 min on 32 vCPUs (AMD EPYC).", "Our DFT code, DD-RSH-CAM's screened stand-in single point with band energies (29 atoms, 40 k-points, bands at 2 k-points): 6.6 min on 32 vCPUs (Intel Xeon).", "Our DFT code, r²SCAN single point (29 atoms, 40 k-points): 28 s on 4 vCPUs (AMD EPYC).", "Our DFT code, HSE06 single point with band energies (29 atoms, 40 k-points, bands at 2 k-points): 4.3 min on 32 vCPUs (AMD EPYC).", "Our DFT code, r²SCAN single point with band energies (29 atoms, 60 k-points, bands at 4 k-points): 11 s on 16 vCPUs (AMD EPYC).", "Our DFT code, r²SCAN DFPT Γ-point phonons, permittivity and Born charges with their ground state (29 atoms, 40 k-points, further k-points of its own for the field's response): 3.1 min on 16 vCPUs (AMD EPYC).", "pydefect, finite-size charge corrections, 15 runs: 2 to 5 s each on 4 vCPUs, summing to 39 s.", "Its runs, timed or not, include those on the perfect crystal, and the semilocal search for the defect's structures."]}}